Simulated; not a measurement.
{"formula": "Mg2AsN3", "space_group": "Cmc2_1", "property": "point defect", "of": {"defect": "As vacancy"}, "method": {"name": "r²SCAN supercell at one k-point, searched from several starting structures in PBEsol, corrected for its size, and set against HSE06's band edges", "program": "VASP 6.6.1, with our DFT code for the band edges and the permittivity, and pydefect 0.10.1 for the correction"}, "notes": ["Charges from +3 to −5 were calculated, in a supercell of 72 atoms whose images lie 9.9 Å apart. There, at one mean-value k-point, away from Γ, VASP relaxed 71 defect structures with PBEsol, and then, with r²SCAN, the best at each charge that the defect held. A relaxation stops, often at its first step in the second functional, once it is predicted to gain under 4 meV more in the first or 8 meV in the second, and that gain is counted. One that runs out of steps may have up to 50 meV left. The size correction (after Kumagai and Oba) uses a static permittivity of 7.6 to 10.5 by axis.", "At a charge of −3 or above, the vacancy's holes can bond the anions around it in many ways. So further starting structures brought those anions together, or moved one towards the empty site. The most promising new structures, if any, were also relaxed in r²SCAN, and count where it finds them clearly lower. A still lower one isn't ruled out.", "The remaining notes are on the crystal's structure and ground state.", "The gap in r²SCAN is typically 20 to 30% too narrow, by our tests."], "caution": "Some of these results are doubtful; see the notes after them.", "values": {"host_band_gap_eV": 4.1, "stable_charges": [3, 1, -1, -2], "further_charges_may_be_stable": true, "transition_levels": [{"charges": "+3/+1", "above_valence_band_eV": 0.75, "below_conduction_band_eV": 3.36}, {"charges": "+1/-1", "above_valence_band_eV": 2.2, "below_conduction_band_eV": 1.9}, {"charges": "-1/-2", "above_valence_band_eV": 3.68, "below_conduction_band_eV": 0.42}], "formation_energy_with_fermi_level_at_valence_band_top_eV": {"+3": 1.84, "+2": 2.62, "+1": 3.33, "0": 5.62, "-1": 7.73, "-2": 11.41, "-3": 16.21, "-4": 19.82}, "formation_energy_with_fermi_level_in_mid_gap_eV": 5.38, "growth_for_these_energies": {"chemical_potentials_from_elements_at_0_K_eV": {"As": -0.05}, "in_equilibrium_with": ["solid MgAs₄ from the Materials Project", "solid Mg₃AsN from the Materials Project"]}, "unpaired_electrons": {"+3": 0, "+1": 0, "-1": 0, "-2": 1}, "capture_of_a_carrier": {"charge_before": -1, "captures": "hole", "zero_phonon_line_eV": 2.11, "relaxation_energy_eV": 0.79, "mean_phonon_energy_meV": 54, "huang_rhys_factor": null, "classical_barrier_to_nonradiative_capture_eV": 0.55, "emission_peak_if_radiative_eV": 1.32, "emission_width_at_300_K_eV": 0.55}}, "structure": {"cell": {"a": 9.93, "b": 5.745, "c": 5.036}, "sites": [["Mg", "8b", 0.1661, 0.163, 0], ["As", "4a", 0, 0.3334, 0.5005], ["N", "4a", 0, 0.3675, 0.8674], ["N", "8b", 0.1494, 0.1884, 0.4138]], "relaxed_in": "r²SCAN", "starting_structure": "a calculated one, made by putting other elements into a structure from the Materials Project or the Crystallography Open Database and relaxing it with the learned potential PET-OMat"}, "ground_state": {"method": "r²SCAN", "program": "our DFT code", "energy_above_hull_meV_per_atom": 0, "magnetic_order": "none"}, "notes_on_the_results": {"notes": ["Aligned by the mean electrostatic potential, HSE06's valence-band top lies 0.63 eV below r²SCAN's, and its conduction-band bottom 0.19 eV above r²SCAN's, whose gap is 3.28 eV with the supercell's settings. Unless it is said below, a deep level stays put while those edges move, so its depth changes by that edge's shift.", "The level (+3/+1) takes more than one electron at once, but there the charge +2 lies 0.04 eV higher, so near that a negative U isn't shown. The level (+1/−1) takes more than one electron at once, but there the charge 0 lies 0.09 eV higher, so near that a negative U isn't shown.", "At a charge of −2, with one unpaired electron and 62% of the atoms' spin on one N, one N atom nearby moves 1.8 Å, into the empty site, and then has 2 N at 1.42 Å. At a charge of −1, one N atom nearby moves 1.9 Å, into the empty site, and then has 2 N at 1.34 Å. At a charge of +1, one N atom nearby moves 2.4 Å, into the empty site, and then has 3 N at 1.33 to 1.44 Å. At a charge of +3, one N atom nearby moves 2.3 Å, into the empty site, and then has 3 N at 1.31 to 1.40 Å.", "By these energies the crystal can't form from N₂ at 1000 K and 1 bar (−1.03 eV for N), so the growth that needs the least of that gas is taken, whether or not it is the best.", "At a charge of −1 the defect can capture a hole from the valence-band top, which frees 2.11 eV. The atoms then move, by 5.7 amu^½ Å in mass-weighted distance, and give 0.79 eV to phonons, so the emission peaks at 1.32 eV. Of that relaxation, 0.20 eV is the correction for the cell's size, mostly for the ions' polarisation beyond it. The motion and its forces are only those within the cell. By the forces that set off that motion, the phonons' mean energy is 54 meV, and so the Huang–Rhys factor is 15. That makes the band 0.49 eV wide at half its height in the cold, and 0.55 eV at 300 K. The two states' parabolas cross 0.55 eV up, which is the classical barrier to capture without light. Any error in HSE06's gap passes into these energies. This capture is at the level (0/−1), 2.11 eV above the valence-band top and 1.99 eV below the conduction-band bottom. That isn't among the levels above, since the state at a charge of 0 misses being stable by 0.09 eV where it comes nearest. In that state, with one unpaired electron and 53% of the atoms' spin on one N, one N atom nearby moves 2.3 Å, into the empty site, and then has 3 N at 1.40 to 1.44 Å. Stiff modes rule the phonons' mean energy, and far softer ones the atoms' motion, so that Huang–Rhys factor can't be trusted. In our tests in GaN, this method's emission peaks were 0.15 to 0.9 eV too low.", "With the Fermi level at the conduction-band bottom, Mg on As's site and a distant vacancy of Mg together cost 4.3 eV less, so there this vacancy may turn into such a pair.", "With the Fermi level at the valence-band top, the formation energy is 25.21 eV at a charge of −5. By these runs that charge is never stable, and in a larger cell the defect may not keep it.", "The size correction reaches 3.4 eV, so the energy at a charge of −3 and −4 is less sure. At a charge of +1 and +3 it has in effect become N on As's site beside a vacancy of N. No barrier to that change was calculated, so a plain vacancy may persist, with other levels. Only the nearest neighbours are listed, so longer bonds may be left out. HSE06 often makes so wide a gap too narrow, by a few tenths of an eV or, in the widest, by over 2 eV, so levels may lie further from one edge or both than is given, and one just inside the true gap may be missed. The edges' error also passes into the formation energies of charged states, and of those with a shallow or localised carrier."], "on_the_method": {"known_error": "This sort of defect wasn't checked systematically, but donors' levels deeper than 0.1 eV were 0.4 eV from measured ones on average, and anion vacancies' 0.6 eV; formation energies were 0.5 eV off for Schottky and Frenkel pairs, nearly all in halides, and a like calculation of neutral oxygen vacancies was 0.8 eV off."}}, "run_times": {"this_property": ["Our DFT code, r²SCAN single point (12 atoms, 72 k-points): 6 s on 4 vCPUs (Intel Xeon 6975P-C).", "Our DFT code, HSE06 single point with band energies (12 atoms, 36 k-points, bands at 3 k-points): 38 s on 16 vCPUs (Intel Xeon).", "Our DFT code, r²SCAN single point with band energies (12 atoms, 126 k-points, bands at 4 k-points): 8 s on 4 vCPUs (AMD EPYC 9R14).", "Our DFT code, r²SCAN DFPT Γ-point phonons, permittivity and Born charges with their ground state (12 atoms, 72 k-points, further k-points of its own for the field's response): 28 s on 16 vCPUs (AMD EPYC).", "pydefect, finite-size charge corrections, 78 runs: 1 to 3 s each on 4 vCPUs, summing to 2.6 min.", "Its runs, timed or not, include those on the perfect crystal, and any on an element, but not those behind its hull of competing phases."]}}